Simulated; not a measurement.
{"formula": "CsAsOF4", "space_group": "P2_1/c", "property": "large polarons", "method": {"name": "r²SCAN, by Fröhlich's model and Feynman's solution of it, from the band masses, the Born charges and the vibrations at Γ", "program": "dft", "known_error": "In our tests on six simple semiconductors and halides, the electrons' coupling lay within 20% of the value that follows from measurements in five (listed by Devreese, arXiv:cond-mat/0004497) and was half of it in CuCl (whose measured phonon we took from memory), and holes, edges of d or f bands and compounds of Pb, Bi or Po weren't tested."}, "notes": ["Spin–orbit coupling is left out. Where an edge is made of the levels of As, other than s levels, it can change that carrier's mass severalfold, and the other values change with the mass.", "Masses are in electron masses, at the polar phonons' energy from each band edge, and α is the Fröhlich coupling. The model leaves out short-range forces, which can trap a carrier whatever its α.", "Here k is in the reciprocal vectors of the cell that is given.", "The remaining notes are on the crystal's structure and ground state.", "The gap of a halide in r²SCAN is typically 25 to 35% too narrow, by our tests."], "structure": {"cell": {"a": 5.179, "b": 6.489, "c": 14.145, "beta": 96.16}, "sites": [["Cs", "4e", 0.0984, 0.1216, 0.1558], ["As", "4e", 0.4662, 0.609, 0.0779], ["O", "4e", 0.2968, 0.0869, 0.5053], ["F", "4e", 0.2238, 0.6168, 0.1563], ["F", "4e", 0.3009, 0.685, 0.5159], ["F", "4e", 0.3543, 0.2022, 0.854], ["F", "4e", 0.376, 0.5764, 0.8426]], "relaxed_in": "r²SCAN", "starting_structure": "a calculated one from the Materials Project"}, "values": {"electron_frohlich_coupling": 5.87, "electron_polaron_binding_meV": null, "electron_polaron_mass_m_e": null, "hole_frohlich_coupling": null, "hole_polaron_binding_meV": null, "hole_polaron_mass_m_e": null, "mean_longitudinal_polar_phonon_meV": 28}, "ground_state": {"method": "r²SCAN", "program": "dft", "energy_above_hull_meV_per_atom": 0, "magnetic_order": "none"}, "notes_on_the_results": {"notes": ["ε∞ is 2.18 and ε₀ is 5.18, and 1/ε∞ − 1/ε₀, as a mean over directions, is 0.265. The longitudinal polar modes that screen most lie between 12 and 89 meV. One mean stands for them only roughly.", "Electrons, at Γ: the conductivity mass is 0.82, and α uses ⟨√m⟩² = 0.83. Summed over the polar modes, α is 5.87, and with a mean phonon of 28 meV the length √(ħ/2mω) is 12.9 Å. The polaron is bound by 183 meV, and its mass is 5.2. The polaron's binding and mass count as no value, since so strongly coupled a carrier may well trap itself and hop, which a large polaron's model doesn't describe.", "Holes, at the zone-boundary point k = (0.5, 0, 0): their bands are flat in some direction, so they have no mass, and the model doesn't apply."]}, "run_times": {"this_property": ["r²SCAN DFPT Γ-point phonons, permittivity and Born charges with their ground state (28 atoms, 24 k-points, further k-points of its own for the field's response): 40 s on 16 vCPUs (AMD EPYC).", "r²SCAN single point with band energies, 2 runs (28 atoms, 24 k-points, bands at 105 k-points): 32 to 34 s each on 16 vCPUs (Intel Xeon).", "Together these used 28 vCPU-minutes."]}}